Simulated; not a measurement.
{"formula": "PdSe", "space_group": "P4_2/mbc", "property": "relaxed structure and ground state", "method": {"name": "r²SCAN", "program": "dft", "in_general": "The crystal is relaxed with density functional theory in a plane-wave PAW code, using r²SCAN, a meta-GGA functional, with spin. DFT starts from a learned potential's guess (PET-MAD or PET-OMat) where that lies near the starting structure, and from the starting structure too where the guess goes far. A few collinear magnetic orders are tried wherever a moment survives, and the relaxation keeps the starting symmetry unless such an order lowers it. All this is at 0 K, for perfectly ordered crystals, without zero-point energy, spin–orbit coupling, a Hubbard U or long-range dispersion forces."}, "structure": {"cell": {"a": 11.688, "c": 7.057}, "sites": [["Pd", "8g", 0.1128, 0.6128, 0.25], ["Pd", "8h", 0.0448, 0.1303, 0], ["Pd", "8h", 0.2314, 0.3578, 0], ["Se", "8g", 0.4036, 0.9036, 0.25], ["Se", "16i", 0.1103, 0.823, 0.2245]], "relaxed_in": "r²SCAN", "starting_structure": "a measured one from the Crystallography Open Database", "before_relaxation": {"space_group": "P4_2/mbc", "cell": {"a": 11.565, "c": 6.998}, "sites": [["Pd", "8g", 0.1126, 0.6126, 0.25], ["Pd", "8h", 0.0451, 0.1307, 0], ["Pd", "8h", 0.2318, 0.3578, 0], ["Se", "8g", 0.4033, 0.9033, 0.25], ["Se", "16i", 0.1101, 0.823, 0.2248]]}}, "values": {"volume_Å3_per_atom": 20.08, "density_g_per_cm3": 7.66, "formation_energy_eV_per_atom": -0.389, "cohesive_energy_eV_per_atom": 3.7, "band_gap_eV": 0.35, "least_direct_gap_eV": 0.5, "magnetic_order": "none"}, "measured": ["Measured at 153 K: a = 11.565 Å and c = 6.998 Å (Zeitschrift für Kristallographie - New Crystal Structures 216, 485, 2001; COD 8101145). The relaxed volume is 3.0% larger. In the measured cell, the relaxed fractional coordinates put every atom within 0.01 Å of its measured place."], "notes_on_the_results": {"notes": ["Relaxed PdSe: space group P4_2/mbc, 48 atoms in the primitive cell, 20.08 Å³ per atom, 7.66 g/cm³", "Neighbours: Pd1 has 4 Se (2 at 2.45 and 2 at 2.46 Å) [PdSe₄ square, angles 81 to 94°]. Pd2 has 4 Se (2 at 2.47 and 2 at 2.49 Å) [PdSe₄ square, angles 80 to 102°]. Pd3 has 4 Se (2 at 2.43 and 2 at 2.47 Å) [PdSe₄ square, angles 80 to 93°]. Se1 has 4 Pd (2 at 2.43 and 2 at 2.45 Å). Se2 has 4 Pd (1 at 2.46, 2 at 2.47 and 1 at 2.49 Å). The shortest Pd–Pd distance is 3.22 Å.", "Formation energy: −0.389 eV per atom, from fcc Pd (space group Fm-3m, ferromagnetic in r²SCAN, unlike the real metal; the moments lower it by about 10 meV per atom) and trigonal Se (space group P3_121).", "Magnetism: no moments survive from a start with parallel spins.", "Band gap (r²SCAN): 0.35 eV, indirect, from Γ to a point near k = (0.47, 0, 0.5). The least direct gap is 0.50 eV, at a point near k = (0.42, 0, 0.5). Here k is in the reciprocal axes of the conventional cell."]}, "run_times": {"this_calculation": ["The learned potential PET-MAD, first guess at the structure, which DFT may not use (48 atoms): 14 s on 4 vCPUs (AMD EPYC).", "r²SCAN single point, 3 runs (48 atoms): from 94 s (12 k-points, spin-polarised) to 2.2 min (64 k-points) on 4 vCPUs (Intel Xeon 6975P-C), summing to 6.0 min.", "r²SCAN relaxation (48 atoms, 24 k-points, 5 steps): 2.0 min on 4 vCPUs (AMD EPYC 9R14).", "r²SCAN single point with band energies, 2 runs (48 atoms, 24 k-points): 1.9 min (bands at 13 k-points) and 2.3 min (bands at 25 k-points) on 4 vCPUs (Intel Xeon 6975P-C).", "r²SCAN single point with band energies (48 atoms, 24 k-points, bands at 16 k-points): 3 s on one H100 GPU.", "Together these used 50 vCPU-minutes and 3 s of an H100."]}}